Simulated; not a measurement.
{"formula": "PdAu4Zn", "space_group": "C2/m", "property": "plasma frequency and Fermi velocity", "method": {"name": "r²SCAN", "program": "The DFT code and BoltzTraP2 26.3.1", "known_error": "In our tests on 28 metals, its plasma frequencies missed the measured ones by 13% in the median and were mostly too high, most of all in the magnets Fe and FeSn, at 1.7 and 2.6 times the measured."}, "notes": ["BoltzTraP2 interpolated the bands from 4521 irreducible k-points. The sums over the Fermi surface are at 300 K, without spin–orbit coupling. The plasma frequency is Drude's, unscreened. All electrons are taken to have one mean free path λ, which isn't calculated. Correlations that make electrons heavier are left out."], "structure": {"cell": {"a": 9.103, "b": 4.016, "c": 5.704, "beta": 108.9}, "sites": [["Pd", "2a", 0, 0, 0], ["Au", "4i", 0.3345, 0, 0.6676], ["Au", "4i", 0.3391, 0, 0.1742], ["Zn", "2c", 0, 0, 0.5]], "relaxed_in": "r²SCAN", "starting_structure": "a calculated one from the Alexandria database"}, "values": {"plasma_frequency_eV": 6.85, "rms_fermi_velocity_1e5_m_per_s": 10.8, "resistivity_times_mean_free_path_1e-16_ohm_m2": 11.7, "lowest_plasma_frequency_eV": 5.87, "highest_plasma_frequency_eV": 8.04, "resistivity_times_mean_free_path_along_best_axis_1e-16_ohm_m2": 8.65, "resistivity_times_mean_free_path_along_worst_axis_1e-16_ohm_m2": 15.9}, "ground_state": {"method": "r²SCAN", "program": "dft", "energy_above_hull_meV_per_atom": 32, "magnetic_order": "none"}, "notes_on_the_results": {"notes": ["The plasma frequency is 8.04 eV at 11° from a, 6.45 along b and 5.87 at 11° from the normal to the ab plane, with a root mean square of 6.85. On their own k-mesh, these sums have 0.25 states per eV and atom at the Fermi level.", "The resistivity times λ is 8.65 × 10⁻¹⁶ Ω m² at 12° from a, 13.0 along b and 15.9 at 12° from the normal to the ab plane, with a harmonic mean of 11.7."]}, "run_times": {"this_property": ["r²SCAN single point with band energies (6 atoms, 480 k-points, bands at 216 k-points): 29 s on 4 vCPUs (AMD EPYC).", "r²SCAN single point with band energies, 8 runs (6 atoms, 480 k-points): from 11 s (bands at 580 k-points) to 20 s (bands at 1,513 k-points) on 16 vCPUs (AMD EPYC), summing to 2.1 min.", "BoltzTraP2, band interpolation and Boltzmann transport, 3 runs (6 atoms, 4 bands): from 7 s (216 irreducible k-points) to 13 s (1,513 irreducible k-points) on 4 vCPUs (AMD EPYC), summing to 28 s.", "BoltzTraP2, band interpolation and Boltzmann transport (6 atoms, 4 bands, 4,521 irreducible k-points): 56 s on 32 vCPUs (AMD EPYC).", "Together these used 67 vCPU-minutes."]}}